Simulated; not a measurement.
{"formula": "SrHf4(AsO4)6", "space_group": "R-3", "property": "refractive index and optical absorption", "method": {"name": "r²SCAN by independent particles, moved to HSE06's gap, without excitons, local fields, phonons or spin–orbit coupling", "program": "dft", "known_error": "In our tests on 54 crystals with direct gaps over 1.2 eV, it missed the refractive index measured below the gap by 3% on average, while Abbe numbers were about a quarter too high, and absorption near the edge was often only half the measured."}, "notes": ["The onsets share the error of HSE06's gap. In our tests on 19 crystals other than halides to which it gave over 6 eV, HSE06 missed the measured gap, mostly an edge of absorption, by 0.65 eV on average, and was usually too narrow.", "The remaining notes are on the crystal's structure and ground state.", "The gap in r²SCAN is typically 20 to 30% too narrow, by our tests."], "structure": {"cell": {"a": 8.931, "c": 23.975}, "sites": [["Sr", "3a", 0, 0, 0], ["Hf", "6c", 0, 0, 0.1466], ["Hf", "6c", 0, 0, 0.3553], ["As", "18f", 0.0058, 0.2863, 0.748], ["O", "18f", 0.0044, 0.8119, 0.1914], ["O", "18f", 0.0148, 0.182, 0.0866], ["O", "18f", 0.0746, 0.2184, 0.4012], ["O", "18f", 0.0819, 0.2162, 0.6963]], "relaxed_in": "r²SCAN", "starting_structure": "a guess, made by putting other elements into another crystal's structure, and relaxing or resizing it with learned potentials"}, "values": {"refractive_index_at_long_wavelengths": 1.7, "electronic_permittivity": 2.88, "refractive_index_at_589_nm": 1.72, "refractive_index_at_589_nm_by_polarisation": {"across c": 1.71, "along c": 1.72}, "birefringence_at_long_wavelengths": 0.011, "birefringence_at_589_nm": 0.011, "abbe_number": 51, "onset_of_direct_absorption_at_1_per_μm_eV": 6.85, "onset_above_band_gap_eV": 0.37, "onset_of_direct_absorption_at_10_per_μm_eV": 7.19, "direct_absorption_at_589_nm_per_μm": 0, "efficiency_of_an_ideal_solar_cell_0.5_μm_thick_by_direct_absorption_percent": 0.0}, "ground_state": {"method": "r²SCAN", "program": "dft", "energy_above_hull_meV_per_atom": 0, "magnetic_order": "none"}, "notes_on_the_results": {"notes": ["Every transition is moved up by 1.21 eV, which makes the least direct gap 6.48 eV, as in HSE06. That is also its band gap.", "The transition across r²SCAN's least direct gap, at Γ, is forbidden or nearly so: its Kane energy 2|p|²/m is under 0.01 eV. The first transition at that point whose mean Kane energy is 1 eV or more lies 0.48 eV higher.", "Direct absorption that is under 1 per μm, but can still matter in a thick piece, begins at the least direct gap of 6.48 eV.", "The polarisations' onsets lie close together: their spread, from where one reaches 1 per μm to where all do, is 0.01 eV.", "Up to 13 eV, the mean ε₂, smoothed by 0.1 eV, has peaks of 4.6 at 8.7 eV and 3.4 at 11.2 eV."]}, "run_times": {"this_property": ["HSE06 single point with band energies (35 atoms, 16 k-points, bands at 4 k-points): 55 s on 16 vCPUs (AMD EPYC).", "r²SCAN single point with independent-particle optics (35 atoms, 50 k-points, 313 bands, k·p interpolation between the k-points): 58 s on 16 vCPUs (AMD EPYC).", "r²SCAN single point with independent-particle optics (35 atoms, 50 k-points, 1 k-point for the optics, 95 empty bands): 24 s on 16 vCPUs (AMD EPYC).", "Together these used 37 vCPU-minutes."]}}